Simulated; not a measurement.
{"formula": "NbCoRhPd", "space_group": "Pmmm", "property": "magnetic ground state among collinear orders", "method": {"name": "r²SCAN", "program": "dft", "known_error": "On metals of V to Ni other than oxides and halides in our tests, it told rightly whether a magnet has a net moment or is an antiferromagnet in 82 of 96, made strong magnets' net moments 14% too large on average, and gave moments to 13 of 22 that have no magnetic order. Its competing phases and elements may have used any of our builds. Put on one zero, their energies agreed within 0.13 meV per atom in nine of ten, but about one magnetic run in fifty ended in another state."}, "notes": ["The moments are spins alone, and a site's is that within a sphere whose radius is about 0.4 of its atom's shortest bond.", "r²SCAN puts the magnetic metals Cr, Fe and Co too low in energy beside many of their compounds, so one that has been made can seem unstable, most of all where that element is among its competing phases.", "Plain r²SCAN's moments in the antiferromagnetic metals that we tested were about right where the measured ones are large, but 1 to 2 μB too high where those are about 2 μB or less. Plain r²SCAN also gives moments, small or large, to many metals that have no magnetic order."], "caution": "Some of these results are doubtful; see the notes after them.", "values": {"magnetic_order": "antiferromagnetic", "kind_of_order_is_decided_in_this_method": true, "net_moment_μB_per_formula_unit": 0.0, "site_moments_μB": {"Nb": [0.07, -0.07], "Co": [1.62, -1.62]}, "list_of_orders": [{"order": "the ground state's order (spins opposed in none of the Co–Co pairs at 3.74 Å, all at 3.83 Å and none at 3.91 Å)", "energy_meV_per_magnetic_atom": -24}, {"order": "parallel spins", "energy_meV_per_magnetic_atom": 0}, {"order": "spins opposed in none of the Co–Co pairs at 3.74 Å, all at 3.83 Å and all at 3.91 Å", "energy_meV_per_magnetic_atom": 32}, {"order": "spins opposed in all of the Co–Co pairs at 3.74 Å, all at 3.83 Å and none at 3.91 Å", "energy_meV_per_magnetic_atom": 49}]}, "structure": {"cell": {"a": 3.748, "b": 3.827, "c": 3.926}, "sites": [["Nb", "1a", 0, 0, 0], ["Co", "1d", 0.5, 0, 0.5], ["Rh", "1f", 0.5, 0.5, 0], ["Pd", "1g", 0, 0.5, 0.5]], "relaxed_in": "r²SCAN", "starting_structure": "a calculated one from the Alexandria database"}, "ground_state": {"method": "r²SCAN", "program": "dft", "energy_above_hull_meV_per_atom": 64}, "notes_on_the_results": {"notes": ["By their coarse meshes of k-points, the list's energies can be several meV off.", "Spins are parallel out to 3.75 Å, and opposed in all of the Co–Co pairs at 3.83 Å and in none at 3.93 Å. The spins form alternating (010) layers, 3.8 Å apart.", "This is the lowest state found from ten collinear starts. The list's distances and energies, per Co, are from rougher runs with fewer k-points, on the structure relaxed from parallel spins. With the two compared states relaxed and with the full k-points, this state lies 23 meV per Co below parallel spins. The list leaves out further states, from +61 up."]}}